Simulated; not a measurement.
{"title": "HF breaking the Si–N back bond (to *N) of (*N)₂(*NH)SiF, with a second HF as the proton's relay, on amorphous Si₃N₄ with 4.3 NH₂ and 4.3 NH per nm², at site 2", "sort": "cleavage of a back bond", "process": "chemical etching, by neutral molecules or atoms in a vacuum, with no ions, light or solvent", "equation": "(*N)₂(*NH)SiF + HF(g) + HF(g) → (*N)(*NH)SiF₂ + *NH + HF(g)", "notation": "A star marks an atom that is bound to the rest of the solid, a dot a dangling bond, and (g) one molecule or atom in the gas.", "surface": "amorphous Si₃N₄ with 4.3 NH₂ and 4.3 NH per nm². On the reacting Si atom, F took the place of NH₂. The values are those of this slab's site 2 alone, and a glass's other sites can differ widely, even with the same formula.", "molecules": ["HF, hydrogen fluoride"], "series": [{"series": "A molecule breaks one of a surface atom's bonds (the etchant: HF; the surface: amorphous Si₃N₄ with 4.3 NH₂ and 4.3 NH per nm²; the site: 2; the bond: to *N (a back bond); the atom's end groups: F; the atom's bonds to the solid: 3)", "what_changes": "the proton's relay", "here": "HF"}, {"series": "A molecule breaks one of a surface atom's bonds (the etchant: HF; the proton's relay: HF; the surface: amorphous Si₃N₄ with 4.3 NH₂ and 4.3 NH per nm²; the site: 2; the atom's end groups: F; the atom's bonds to the solid: 3; the kind of bond: one to the solid)", "what_changes": "the bond", "here": "to *N (a back bond)"}, {"series": "A molecule breaks one of a surface atom's bonds (the etchant: HF; the proton's relay: HF; the surface: amorphous Si₃N₄ with 4.3 NH₂ and 4.3 NH per nm²; the site: 2; the bond: to *N (a back bond); the atom's bonds to the solid: 3)", "what_changes": "the atom's end groups", "here": "F"}, {"series": "A molecule breaks one of a surface atom's bonds (the etchant: HF; the proton's relay: HF; the atom's end groups: F; the atom's bonds to the solid: 3; the kind of bond: one to the solid)", "what_changes": "the surface and its site, and where an atom has unlike bonds the one that breaks", "here": "amorphous Si₃N₄ with 4.3 NH₂ and 4.3 NH per nm²; site 2; (*N)₂(*NH)SiF; bond to *N (a back bond)"}, {"series": "A molecule breaks one of a surface atom's bonds (the etchant: HF; the proton's relay: HF; the surface: amorphous Si₃N₄ with 4.3 NH₂ and 4.3 NH per nm²; the site: 2; the atom's end groups at first: F; the kind of bond: one to the solid; the earlier steps' gas: HF)", "what_changes": "the number of earlier steps on that atom, and where an atom has unlike bonds the one that breaks", "here": "0, (*N)₂(*NH)SiF, bond to *N (a back bond)"}], "method": {"slab": "The slab was cut from a glass that learned NEP potentials quenched from the melt, and that r²SCAN+rVV10 relaxed to zero stress. Its lower part is held, and the cut bonds there are capped with H. The learned PET-MAD-S 1.6 annealed both the glass and the slab's top, and r²SCAN+rVV10 then chose among several forms. For this record DFT relaxed all but the 39 held atoms of the slab's 103 (Si₃₁N₄₅H₂₆F), in a periodic cell of 10.73 by 10.87 Å at 87° (1.16 nm²) that is 25 Å high. The cell's sides and the held atoms' places were set beforehand, with our DFT code, another plane-wave PAW code.", "dft": "Plane-wave PAW DFT in VASP 6.6.1, with a cutoff of 500 eV, the Γ point alone, Gaussian smearing of 0.01 eV and a dipole correction. Each gas is one molecule in a box, at the same cutoff. The PAW datasets are VASP's F_GW_new, H_GW, N_GW_new and Si, whose projectors are applied in real space on slabs. Structures were converged on r²SCAN+rVV10's own forces, to 0.03 eV/Å unless a doubt says otherwise, by our optimiser, in which a learned potential only chooses the next point. Each energy is then a single point from a fresh start, with its total moment held at a whole number. Where a closed shell on a slab had orbitals that polarise easily, or a narrow gap, a start with opposed moments was tried too, and a triplet if that won, if the gap was narrow or, in r²SCAN+rVV10, if one atom had filled and empty levels close together. A molecule with a small gap was tried at other total moments. Other methods began from r²SCAN+rVV10's moments, and on a slab kept an open shell's total. The lowest state is given, and that search can miss a lower one. The values in HSE06-D3(BJ), rev-vdW-DF2 and RPBE are such single points on r²SCAN+rVV10's structures, and not those methods' own minima or saddles. RPBE has no dispersion term, so can put a state that dispersion binds, as it does a large adsorbed molecule, far too high. Short launches in RPBE start each run, seed its spins, and print the charges of r²SCAN+rVV10's orbitals, which they then hold still. Their energies and forces, of which VASP can warn, aren't used. HSE06's exact exchange is on VASP's coarser grid (PRECFOCK = Fast), which by an estimate puts about 1% of such cases off by 0.02 to 0.05 eV, or over 10% of a small value.", "search": "Paths were searched with the potential PET-MAD (PET-MAD-S 1.6, learned from r²SCAN without spin), with D3(BJ) added. From 2 choices of reacting atoms it relaxed 159 poses with the bonds half made, tried to climb from 9 of them to saddles, and drove the bonds from 16 other starts, and found 11 paths, repeats included. 3 of the lowest paths were then tried in DFT. The record gives one that runs downhill from the gas if there is one, and otherwise the lowest, preferring those without side reactions. Each saddle has a negative curvature in DFT, and was followed down on both sides. A lower path, or another reaction altogether, may exist. Any barrier between the gas and the path's start wasn't searched for in DFT. Beside those counts, a second search from 25 new starts, with another learned potential, offered DFT two further paths. The lowest product was also sought by a second search, from new starts. Adsorbed forms were then sought again, by 350 relaxations on PET-MAD, this time also keeping those in which a proton passes to a base. Some began on the nearby NH₂ groups, which was only tried for hydrogen halides. DFT relaxed 4 of the new forms, which gave the adsorbed complex.", "zero_point_terms": "They are harmonic, from the vibrations of 12 atoms at and around the reacting bonds, with all the others held. DFT's are from central differences of 0.03 Å, which soften the turning of an X–H, so that a free H₂'s or HF's reads up to about 200i cm⁻¹. "}, "known_errors": ["Where 17 saddles from the same search were set against experiments, mostly for small molecules on silicon and metals, r²SCAN+rVV10's energy from the gas was off by 0.38 eV on average (70% of their mean size), and too low in 16. Against seven measured activation energies of eliminations from silanes, halodisilanes and germanes in the gas, r²SCAN+rVV10 with zero-point terms was off by 0.18 eV on average (8%), and missed our mark on the changes between like reactions (0.28 eV off, or about 100% of their mean size). On those molecules ωB97M-V (7%) and CCSD(T) (5%) met our marks. The highest step of one atom's removal didn't predict the measured activation energies of eight whole etches of Si and SiO₂, and missed our mark. Three of those, all by halogens or their atoms, had a stage for which no path to a stable product was found, and the other five were off by 0.8 eV on average (about 80%). These checks, and any counts of repeated searches, are from calculations in our DFT code, another code. The quickest 26 of 28 steps that were searched afresh in both codes had the same sort of outcome, though in one a search found only a part of the path. Their r²SCAN+rVV10 barriers and other energies differed by a mean 0.018 eV (under 2%), and by at most 0.05 eV but for two reaction energies (0.13 and 0.28 eV), whose searches probably found different products. The other 2 weren't compared.", "In a random 44 steps with a whole barrier, a harder search from another seed moved that by a mean 0.04 eV (3%), and lowered no highest saddle by over 0.05 eV, but in two it found only a barrier 0.3 or 0.5 eV (5 or 48%) higher. Of eight with a partial or stray path, it lowered one by 1.05 eV (75% of those barriers' mean). Of 11 with no barrier, it gave a saddle in one. ", "Energies are electronic ones, extrapolated to no smearing, with no zero-point, thermal or entropy terms and no spin–orbit coupling. They hold for this slab and coverage, and the slab's size wasn't varied for this case.", "A lower adsorbed form may still lie nearby. "], "doubts": ["This is one patch of 1.2 nm² of one glass, whose sites differ from each other and from other patches'. Its top has tetrahedra that share an edge, which may be unusually reactive.", "Some of these results are doubtful; see the notes after them."], "reacting_bonds": {"mechanism_searched": "The reacting Si atom gains F, and the N atom from which it parts gains H. The proton goes by way of a second HF, which takes it and gives up one of its own.", "site_and_mechanism": "by a relay", "bonds_to_form": ["Si62–F104", "F106–H105", "N56–H107"], "bonds_to_break": ["F104–H105", "F106–H107", "Si62–N56"]}, "outcome": "Two saddles were found on the path.", "values": [{"quantity": "barrier", "definition": "The energy of saddle 1 less that of the adsorbed complex. It's the path's largest rise from a minimum to a later saddle. The path itself starts 0.78 eV above the latter, and no barrier between those two was calculated.", "eV": {"r²SCAN+rVV10": 1.59, "HSE06-D3(BJ)": 1.68, "rev-vdW-DF2": 1.6, "RPBE": 1.65}}, {"quantity": "saddle's energy from the gas", "definition": "The energy of saddle 1 less that of the reactants apart. It's negative where the saddle lies below the gas's level.", "eV": {"r²SCAN+rVV10": -0.23, "HSE06-D3(BJ)": 0.02, "rev-vdW-DF2": -0.14, "RPBE": 0.59}}, {"quantity": "reverse barrier", "definition": "The energy of saddle 1 less that of the path's end. It's the largest such rise on the way back from the path's end.", "eV": {"r²SCAN+rVV10": 1.72, "HSE06-D3(BJ)": 1.86, "rev-vdW-DF2": 1.48, "RPBE": 1.59}}, {"quantity": "adsorption energy", "definition": "The energy of the adsorbed complex less that of the reactants apart. It's negative where the gas binds, and includes a proton's move to a base. Only places near the reacting sites were searched.", "eV": {"r²SCAN+rVV10": -1.82, "HSE06-D3(BJ)": -1.65, "rev-vdW-DF2": -1.74, "RPBE": -1.05}}, {"quantity": "reaction energy", "definition": "The energy of the products apart less that of the reactants apart. It's negative where the step releases energy. The surface after was relaxed from this path's end, and may not be in its lowest form.", "eV": {"r²SCAN+rVV10": -1.39, "HSE06-D3(BJ)": -1.33, "rev-vdW-DF2": -1.1, "RPBE": -0.69}}, {"quantity": "reaction energy to the lowest product found", "definition": "The same equation's energy, to the lowest product of a separate search over sites and conformers, which a learned potential proposed and DFT relaxed. No path to that product was calculated. This case's series take this value. Its route or site: by a relay. In it N48 is bonded to H107, Si31 and Si61; Si62 is bonded to F104, F103, N56 and N68; F104 is bonded to Si62; H107 is bonded to N48.", "eV": {"r²SCAN+rVV10": -2.25, "HSE06-D3(BJ)": -2.11, "rev-vdW-DF2": -1.9, "RPBE": -1.71}, "agreement": "The slab's 3 methods with dispersion agree on the sign, and span 0.35 eV, or 16% of r²SCAN+rVV10's value. RPBE, without dispersion, has the same sign as r²SCAN+rVV10."}, {"quantity": "reaction energy before anything leaves", "definition": "The energy of the path's end less that of the reactants apart.", "eV": {"r²SCAN+rVV10": -1.96, "HSE06-D3(BJ)": -1.83, "rev-vdW-DF2": -1.62, "RPBE": -1.0}}, {"quantity": "desorption energy of what leaves", "definition": "The energy of the products apart less that of the path's end. It includes the surface's relaxation afterwards, and no barrier to it was searched for. In r²SCAN+rVV10 its surface after the step lies 0.87 eV above the lowest product found, so a better way to the gas may need up to that much less.", "eV": {"r²SCAN+rVV10": 0.57, "HSE06-D3(BJ)": 0.51, "rev-vdW-DF2": 0.52, "RPBE": 0.3}}], "notes": ["In the adsorbed complex a proton is already shared or has passed to a base, and no other bond has changed. That is the lowest state found before the highest saddle."], "states": {"about": "All of these are r²SCAN+rVV10's, unless a key names another method. An atom's number is its place in the cell, and a bonded neighbour is any atom within about 1.3 times the sum of the covalent radii, which at a saddle can be a mere contact. Energies count from the surface before the step, with any arriving gas far away. An imaginary wavenumber is from DFT's curvature along a direction that the optimiser's model gave, so its size is roughly a lower limit. Stiff vibrations are the harmonic ones above 1300 cm⁻¹, of the atoms around the reacting bonds alone. A slab's gap and edges are those of the whole thin slab at its k-points, surface states and underside included, so they aren't the material's own. Where a molecule has no bound empty level, its LUMO is a state of its box. The dipole is the whole cell's, and is positive where its positive end is on top. Bader's charges are from VASP's smooth valence density, in basins that critic2 found, and in tests lay up to 0.23 e from those of our DFT code (about 6% of Si's, and 10% of H's). ", "in_order": [{"state": "the surface before the step", "is": "a minimum", "lengths_Å": {"Si62–N56": 1.78}, "stiff_vibrations_per_cm": [3568], "bonded_neighbours_Å": {"N56": "Si60 1.71, Si51 1.72, Si62 1.78", "Si62": "F103 1.61, N68 1.70, N56 1.78, N48 1.82"}, "bader_charges_e": {"N56": -2.3, "Si62": 3.11}, "gap_eV": {"r²SCAN+rVV10": 3.86, "HSE06-D3(BJ)": 4.55}, "band_edges_from_the_vacuum_eV": {"r²SCAN+rVV10": {"highest_filled": -4.74, "lowest_empty": -0.89}, "HSE06-D3(BJ)": {"highest_filled": -5.4, "lowest_empty": -0.85}}, "dipole_e_Å": 0.33}, {"state": "the first arriving gas", "is": "a molecule of HF", "lengths_Å": {"F104–H105": 0.92}, "stiff_vibrations_per_cm": [4055], "bonded_neighbours_Å": {"F104": "H105 0.92", "H105": "F104 0.92"}, "bader_charges_e": {"F104": -0.77, "H105": 0.77}, "homo_lumo_gap_eV": {"r²SCAN+rVV10": 9.72, "HSE06-D3(BJ)": 10.73}}, {"state": "the second arriving gas", "is": "a molecule of HF", "lengths_Å": {"F106–H107": 0.92}, "stiff_vibrations_per_cm": [4055], "bonded_neighbours_Å": {"F106": "H107 0.92", "H107": "F106 0.92"}, "bader_charges_e": {"F106": -0.77, "H107": 0.77}, "homo_lumo_gap_eV": {"r²SCAN+rVV10": 9.72, "HSE06-D3(BJ)": 10.73}}, {"state": "the adsorbed complex", "is": "a minimum off the path, the lowest that was found before the step's heavy atoms react, which may lie at another site", "energy_eV": -1.82, "lengths_Å": {"F106–H105": 3.34, "F104–H105": 1.51, "F106–H107": 1.04, "H105–N91": 1.07, "F104–H89": 1.8}, "stiff_vibrations_per_cm": [1337, 1977, 2637, 3530], "bonded_neighbours_Å": {"H89": "N65 1.02", "N91": "H92 1.02, H93 1.06, H105 1.07, Si61 1.82", "F104": "H107 1.26", "H105": "N91 1.07", "F106": "H107 1.04", "H107": "F106 1.04, F104 1.26"}, "bader_charges_e": {"H89": 0.51, "N91": -1.61, "F104": -0.8, "H105": 0.6, "F106": -0.82, "H107": 0.74, "sum over the atoms from the gas": -0.28}, "gap_eV": {"r²SCAN+rVV10": 3.78, "HSE06-D3(BJ)": 4.69}, "dipole_e_Å": -0.22, "other_bonds_since_the_reactants": "N91–H105 and F104–H107 formed"}, {"state": "the path's start", "is": "a minimum", "energy_eV": -1.04, "lengths_Å": {"Si62–F104": 3.79, "F106–H105": 1.58, "N56–H107": 1.77, "F104–H105": 0.95, "F106–H107": 0.97, "Si62–N56": 1.84}}, {"state": "saddle 1", "is": "a saddle", "energy_eV": -0.23, "lengths_Å": {"Si62–F104": 2.22, "F106–H105": 1.03, "N56–H107": 1.05, "F104–H105": 1.29, "F106–H107": 1.79, "Si62–N56": 1.98}, "angles_deg": {"H105–F104–Si62": 111, "N56–Si62–F104": 77, "F104–H105–F106": 162, "H107–F106–H105": 70, "F106–H107–N56": 179, "Si62–N56–H107": 94}, "stiff_vibrations_per_cm": [1366, 2139, 2995, 3566], "bonded_neighbours_Å": {"N56": "H107 1.05, Si60 1.79, Si51 1.80, Si62 1.98", "Si62": "F103 1.60, F104 2.22, N68 1.68, N48 1.86, N56 1.98", "F104": "Si62 2.22", "H105": "F106 1.03", "F106": "H105 1.03", "H107": "N56 1.05"}, "bader_charges_e": {"N56": -2.08, "Si62": 3.08, "F104": -0.81, "H105": 0.75, "F106": -0.82, "H107": 0.54}, "gap_eV": {"r²SCAN+rVV10": 3.95, "HSE06-D3(BJ)": 4.84}, "dipole_e_Å": -0.13}, {"state": "intermediate 1", "is": "a minimum", "energy_eV": -0.38, "lengths_Å": {"Si62–F104": 1.79, "F106–H105": 0.96, "N56–H107": 1.04, "F104–H105": 1.53, "F106–H107": 1.98, "Si62–N56": 2.05}}, {"state": "saddle 2", "is": "a saddle", "energy_eV": -0.37, "lengths_Å": {"Si62–F104": 1.77, "F106–H105": 0.96, "N56–H107": 1.04, "F104–H105": 1.53, "F106–H107": 1.98, "Si62–N56": 2.09}, "angles_deg": {"H105–F104–Si62": 122, "N56–Si62–F104": 85, "F104–H105–F106": 159, "H107–F106–H105": 72, "F106–H107–N56": 171, "Si62–N56–H107": 93}, "stiff_vibrations_per_cm": [3202, 3334, 3567], "bonded_neighbours_Å": {"N56": "H107 1.04, Si60 1.79, Si51 1.81, Si62 2.09", "Si62": "F103 1.64, F104 1.77, N68 1.69, N48 1.92, N56 2.09", "F104": "Si62 1.77", "H105": "F106 0.96", "F106": "H105 0.96", "H107": "N56 1.04"}, "bader_charges_e": {"N56": -2.02, "Si62": 3.11, "F104": -0.85, "H105": 0.8, "F106": -0.83, "H107": 0.5}, "gap_eV": {"r²SCAN+rVV10": 3.95, "HSE06-D3(BJ)": 4.72}, "dipole_e_Å": 0.12}, {"state": "the path's end", "is": "a minimum", "energy_eV": -1.96, "lengths_Å": {"Si62–F104": 1.71, "F106–H105": 0.94, "N56–H107": 1.02, "F104–H105": 1.65, "F106–H107": 2.89, "Si62–N56": 3.15}, "stiff_vibrations_per_cm": [3476, 3522, 3567], "bonded_neighbours_Å": {"N56": "H107 1.02, Si60 1.67, Si51 1.70", "Si62": "F103 1.67, F104 1.71, N68 1.72, N91 1.82, N48 1.84", "F104": "Si62 1.71", "H105": "F106 0.94", "F106": "H105 0.94", "H107": "N56 1.02"}, "bader_charges_e": {"N56": -2.01, "Si62": 3.18, "F104": -0.86, "H105": 0.8, "F106": -0.83, "H107": 0.47}, "gap_eV": {"r²SCAN+rVV10": 4.02, "HSE06-D3(BJ)": 4.71}, "dipole_e_Å": 0.19, "other_bonds_since_the_reactants": "Si62–N91 formed"}, {"state": "the surface after the step", "is": "a minimum", "lengths_Å": {"Si62–F104": 1.66, "N56–H107": 1.02, "Si62–N56": 3.13}, "stiff_vibrations_per_cm": [3444, 3518], "bonded_neighbours_Å": {"N56": "H107 1.02, Si60 1.67, Si51 1.69", "Si62": "F104 1.66, F103 1.69, N68 1.73, N91 1.83, N48 1.86", "F104": "Si62 1.66", "H107": "N56 1.02"}, "bader_charges_e": {"N56": -2.02, "Si62": 3.18, "F104": -0.86, "H107": 0.49}, "gap_eV": {"r²SCAN+rVV10": 3.95, "HSE06-D3(BJ)": 4.58}, "band_edges_from_the_vacuum_eV": {"r²SCAN+rVV10": {"highest_filled": -4.82, "lowest_empty": -0.87}, "HSE06-D3(BJ)": {"highest_filled": -5.47, "lowest_empty": -0.89}}, "dipole_e_Å": 0.32, "other_bonds_since_the_reactants": "Si62–N91 formed"}, {"state": "the leaving gas", "is": "a molecule of HF", "lengths_Å": {"F106–H105": 0.92}, "stiff_vibrations_per_cm": [4047], "bonded_neighbours_Å": {"H105": "F106 0.92", "F106": "H105 0.92"}, "bader_charges_e": {"H105": 0.75, "F106": -0.75}, "homo_lumo_gap_eV": {"r²SCAN+rVV10": 9.72, "HSE06-D3(BJ)": 10.72}}]}, "structures": {"about": "Positions in Å of the reacting groups and the atoms that hold them, with the vacuum along +z. The minima and saddles are r²SCAN+rVV10's. The slab is periodic in its plane, so two bonded atoms may be printed a cell apart.", "the path's start": "N48 7.77 2.45 11.42; Si51 3.62 2.46 11.64; N56 4.70 1.28 12.33; Si60 3.75 -0.17 12.25; Si62 6.47 1.74 12.44; N68 7.37 0.39 12.90; N91 8.95 3.30 13.87; F103 6.29 2.77 13.67; F104 5.74 -0.55 15.37; H105 5.17 0.21 15.35; F106 4.30 1.49 15.02; H107 4.39 1.55 14.05", "saddle 1": "N48 7.80 2.44 11.46; Si51 3.58 2.49 11.61; N56 4.65 1.32 12.44; Si60 3.71 -0.20 12.29; Si62 6.57 1.77 12.67; N68 7.50 0.39 12.89; N91 9.01 3.29 13.89; F103 6.33 3.10 13.52; F104 5.98 1.03 14.68; H105 4.90 1.59 15.09; F106 3.96 2.03 15.10; H107 4.39 1.59 13.43", "saddle 2": "N48 7.85 2.45 11.48; Si51 3.58 2.49 11.61; N56 4.65 1.33 12.50; Si60 3.72 -0.19 12.30; Si62 6.65 1.84 12.85; N68 7.50 0.37 12.87; N91 9.02 3.21 13.92; F103 6.38 3.38 13.34; F104 6.26 1.49 14.54; H105 4.98 1.99 15.21; F106 4.05 2.21 15.31; H107 4.35 1.59 13.46"}, "notes_on_the_results": {"doubts": ["The path's start lies 0.78 eV above the adsorbed complex. No path up to it was converged, so a higher saddle may lie there."]}, "run_times": ["r²SCAN+rVV10 relaxation in VASP, with the learned potential PET-MAD choosing the steps (103 atoms): 428 s on 16 vCPUs (AMD EPYC).", "r²SCAN+rVV10 single point in VASP, after a rough start in RPBE, 20 runs (103 to 107 atoms): 158 to 264 s each on 32 vCPUs (AMD EPYC, Intel Xeon).", "search for the lowest product with the learned potential PET-MAD and D3(BJ), 2 runs (105 to 107 atoms): 506 to 634 s each on 16 vCPUs (AMD EPYC).", "search for the step's paths with the learned potential PET-MAD and D3(BJ) (107 atoms): 7,196 s on 16 vCPUs (AMD EPYC).", "starts for a second search with the learned potential PET-MAD and D3(BJ) (107 atoms): 517 s on 8 vCPUs (AMD EPYC).", "searches for saddles and their ends with a learned potential, and not DFT (107 atoms): 39 s on one shared H100.", "single points on a second search's paths with the learned potential PET-MAD and D3(BJ) (107 atoms): 237 s on 4 vCPUs (AMD EPYC).", "r²SCAN+rVV10 relaxation in VASP, with the learned potential PET-MAD choosing the steps, 18 runs (103 to 107 atoms): 178 to 798 s each on 32 vCPUs (AMD EPYC, Intel Xeon).", "r²SCAN+rVV10 relaxation of a molecule in VASP, with the learned potential PET-MAD choosing the steps, 2 runs (2 atoms): 85 to 112 s each on 8 vCPUs (AMD EPYC).", "r²SCAN+rVV10 single point of a molecule in VASP, after a rough start in RPBE, 2 runs (2 atoms): 94 to 120 s each on 8 vCPUs (AMD EPYC).", "r²SCAN+rVV10 search for saddles and their ends in VASP, with the learned potential PET-MAD choosing the steps (107 atoms): 3,384 s on 32 vCPUs (AMD EPYC).", "first guesses at the step's saddles with the learned potential PET-MAD and D3(BJ) (105 atoms): 354 s on 16 vCPUs (AMD EPYC).", "relaxations with a learned potential, and not DFT (105 atoms): 35 s on one shared H100.", "checks of the proposed structures with the learned potential PET-MAD and D3(BJ) (105 atoms): 28 s on 8 vCPUs (AMD EPYC).", "rev-vdW-DF2 single point in VASP, after a rough start in RPBE, 8 runs (103 to 107 atoms): 113 to 198 s each on 16 vCPUs (AMD EPYC, Intel Xeon).", "RPBE single point in VASP, after a rough start in RPBE, 8 runs (103 to 107 atoms): 104 to 133 s each on 16 vCPUs (AMD EPYC, Intel Xeon).", "HSE06-D3(BJ) single point in VASP, after a rough start in RPBE, 8 runs (103 to 107 atoms): 175 to 278 s each on 32 vCPUs (AMD EPYC, Intel Xeon).", "rev-vdW-DF2 single point of a molecule in VASP, after a rough start in RPBE, 2 runs (2 atoms): 34 to 55 s each on 8 vCPUs (AMD EPYC).", "RPBE single point of a molecule in VASP, after a rough start in RPBE, 2 runs (2 atoms): 20 to 23 s each on 8 vCPUs (AMD EPYC).", "HSE06-D3(BJ) single point of a molecule in VASP, after a rough start in RPBE, 2 runs (2 atoms): 28 to 30 s each on 8 vCPUs (AMD EPYC).", "r²SCAN+rVV10 force constants by finite differences in VASP, 7 runs (103 to 107 atoms): 1,911 to 6,463 s each on 32 vCPUs (AMD EPYC, Intel Xeon).", "r²SCAN+rVV10 force constants by finite differences in VASP, 2 runs (2 atoms): 263 to 463 s each on 8 vCPUs (AMD EPYC).", "search for adsorbed complexes with the learned potential PET-MAD and D3(BJ), 3 runs (107 atoms): 642 to 1,034 s each on 16 vCPUs (AMD EPYC, Intel Xeon)."]}